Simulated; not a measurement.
{"formula": "KB6", "space_group": "Pm-3m", "property": "relaxed structure and ground state", "method": {"name": "vdW-DF-cx", "program": "VASP 6.6.1", "in_general": "The crystal is relaxed with density functional theory in VASP, a plane-wave PAW code, using vdW-DF-cx, a nonlocal van der Waals functional, with spin. DFT starts from a learned potential's guess (PET-MAD or PET-OMat) where that lies near the starting structure, and from the starting structure too where the guess goes far. A few collinear magnetic orders are tried wherever a moment survives, and the relaxation keeps the starting symmetry unless such an order lowers it. All this is at 0 K, for perfectly ordered crystals, without zero-point energy, spin–orbit coupling or a Hubbard U. VASP gives the energies, forces and stresses, and our own optimiser moves the atoms and the cell, with the stress corrected for the finite cutoff."}, "values": {"volume_Å3_per_atom": 10.71, "density_g_per_cm3": 2.3, "formation_energy_eV_per_atom": -0.038, "band_gap_eV": 0.0, "magnetic_order": "none"}, "structure": {"cell": {"a": 4.216}, "sites": [["K", "1a", 0, 0, 0], ["B", "6f", 0.1984, 0.5, 0.5]], "relaxed_in": "vdW-DF-cx", "starting_structure": "a calculated one from the Materials Project", "before_relaxation": {"space_group": "Pm-3m", "cell": {"a": 4.212}, "sites": [["K", "1a", 0, 0, 0], ["B", "6f", 0.1989, 0.5, 0.5]]}}, "notes_on_the_results": {"notes": ["Relaxed KB₆: space group Pm-3m, 7 atoms in the primitive cell, 10.71 Å³ per atom, 2.30 g/cm³", "Neighbours: K has 24 B at 3.10 Å. B has 5 B (1 at 1.67 and 4 at 1.80 Å) and 4 K at 3.10 Å.", "Formation energy: −0.038 eV per atom, from bcc K (space group Im-3m) and α-rhombohedral B (space group R-3m).", "Magnetism: no moments survive from a start with parallel spins.", "Band gap (vdW-DF-cx): none, so it is a metal. The density of states at the Fermi level, averaged over about 0.1 eV, is 0.18 per eV per atom."]}, "run_times": {"this_calculation": ["VASP, vdW-DF-cx single point, 2 runs (7 atoms): 11 s (54 k-points, spin-polarised, light settings) and 39 s (686 k-points) on 16 vCPUs.", "The learned potential PET-OMat, finite-difference Hessian to precondition DFT's relaxation (7 atoms): 16 s on 4 vCPUs (Intel Xeon).", "VASP, vdW-DF-cx relaxation (7 atoms, 256 k-points, 3 steps): 43 s on 16 vCPUs (AMD EPYC).", "VASP, vdW-DF-cx single point with band energies (7 atoms, 686 k-points, bands at 78 k-points): 35 s on 16 vCPUs (AMD EPYC).", "Together these used 35 vCPU-minutes."]}}